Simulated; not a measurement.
{"formula": "Ba2LaFeO5", "space_group": "P2_1/c", "property": "altermagnetism and spin splitting", "method": {"name": "r²SCAN+U (U = 2.5 eV on Fe)", "program": "dft", "known_error": "Its classing of a given order agreed with a second analysis for all 137 antiferromagnets in our tests, so it is as sure as the calculated order and structure."}, "notes": ["These values belong to the calculated collinear order, which may well not be the real one, and another order would have others.", "The remaining notes are on the crystal's structure and ground state.", "In our tests on oxides, the gap in r²SCAN with a U missed measured ones by 0.5 eV on average, and was about as often too wide as too narrow.", "r²SCAN+U can choose the wrong magnetic order, or give one to a crystal that really has none."], "structure": {"cell": {"a": 7.789, "b": 6.21, "c": 14.976, "beta": 119.14}, "sites": [["Ba", "4e", 0.0997, 0.244, 0.1221], ["Ba", "4e", 0.351, 0.7446, 0.3141], ["La", "4e", 0.1792, 0.2387, 0.8846], ["Fe", "4e", 0.3358, 0.7248, 0.0781], ["O", "4e", 0.0264, 0.5222, 0.7683], ["O", "4e", 0.1281, 0.7134, 0.6067], ["O", "4e", 0.2772, 0.6129, 0.4614], ["O", "4e", 0.3146, 0.0725, 0.5456], ["O", "4e", 0.4122, 0.2188, 0.8105]], "relaxed_in": "r²SCAN+U (U = 2.5 eV on Fe)", "starting_structure": "a guess, made by putting other elements into another crystal's structure, and relaxing or resizing it with learned potentials"}, "values": {"is_altermagnet": false, "largest_spin_moment_within_a_sphere_μB": 3.71, "best_other_order_less_best_altermagnet_meV_per_magnetic_atom": -1.3}, "ground_state": {"method": "r²SCAN+U", "program": "dft", "energy_above_hull_meV_per_atom": 4, "magnetic_order": "antiferromagnetic"}, "notes_on_the_results": {"notes": ["In the calculated order, spins are opposed in all of the Fe–Fe pairs at 5.06 Å and in all at 5.36 Å. The real crystal's pattern can be another.", "It isn't an altermagnet, since an inversion takes one spin's atoms to the other's, which makes the two spins' bands the same at every k-point. Of the orders that were searched, the best altermagnet lies 1.3 meV per Fe higher. That compares the best order of each sort on the structure and k-points of the search's rougher runs, and so leaves out what each gains by relaxing."]}}